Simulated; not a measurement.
{"formula": "LuAlB4", "space_group": "Cmmm", "property": "optical response and colour of a metal", "method": {"name": "r²SCAN", "program": "dft", "known_error": "In our tests on 21 metals, its reflectance near 633 nm missed the measured one by 4 percentage points in the median, but by 19 to 28 in copper, TiN and AuAl₂, and in an earlier test by 38 in VN."}, "notes": ["The spectrum is that of independent particles, without local fields or spin–orbit coupling. The free electrons' damping isn't calculated, but taken as 0.1 eV. The transitions between bands are smeared by 0.1 eV, and their lifetimes, which would smooth peaks and dips, are left out.", "The lowest plasmon is taken as the first energy at which ε₁ rises through zero with an ε₂ under 2, or under 5 if that zero is sharp. The strongest peak of energy loss can lie far higher. Over 8 eV ε₁ often grazes zero, so the plasmon can be many eV wide, and another zero could have counted. Its energy hasn't been tested against measurement."], "structure": {"cell": {"a": 7.262, "b": 9.248, "c": 3.49}, "sites": [["Lu", "4i", 0, 0.1998, 0], ["Al", "4g", 0.3198, 0, 0], ["B", "4h", 0.1209, 0, 0.5], ["B", "4j", 0, 0.4071, 0.5], ["B", "8q", 0.223, 0.3401, 0.5]], "relaxed_in": "r²SCAN", "starting_structure": "a measured one from the Crystallography Open Database"}, "values": {"unscreened_plasma_energy_of_free_electrons_eV": 4.43, "least_unscreened_plasma_energy_over_polarisations_eV": 3.19, "polarisation_of_plasmon_and_onset": "along c", "lowest_plasmon_eV": 20.24, "interband_onset_eV": null, "reflectance_percent": {"450 nm": 45, "550 nm": 45, "633 nm": 51, "650 nm": 52}, "permittivity_at_633_nm": {"ε1": -0.15, "ε2": 11}, "interband_ε2": {"0.5 eV": 67, "0.75 eV": 38, "1 eV": 21, "1.25 eV": 15, "1.5 eV": 14, "2 eV": 11, "3 eV": 10, "5 eV": 10}, "plasmonic_quality_−ε1/ε2_at_633_nm": 0.01, "colour_CIELAB": {"L*": 74, "a*": 3, "b*": 2, "C*": 4}, "sunlight_absorbed_by_an_opaque_piece_percent": 46, "daylight_through_a_10_nm_film_percent": 35, "width_of_hyperbolic_range_eV": 0.0, "absorption_of_a_small_sphere_in_water_um2_per_um3": {"400 to 700 nm": 17, "700 to 1350 nm": 5.7}, "mean_interband_ε2_from_800_to_2500_nm": 27}, "ground_state": {"method": "r²SCAN", "program": "dft", "energy_above_hull_meV_per_atom": 0, "magnetic_order": "none"}, "notes_on_the_results": {"notes": ["A reflectance is a flat surface's at normal incidence, and the colour is that of its mirror reflection in daylight. They and ε are means over polarisations. The film is free-standing, and the sunlight is AM1.5G. The sphere is far smaller than the wavelength, and a value for a range is a mean over photon energy.", "The crystal is so anisotropic that the film is calculated from the whole tensor of ε, and not from its mean. The film's value is the daylight that passes through flat grains which are much wider than the wavelength, averaged over all their orientations, for unpolarised light that falls face on. A single crystal 10 nm thick would pass 30 to 41%, depending on its orientation. A film whose grains are far smaller than its thickness would pass 36%, by Bruggeman's effective medium. We haven't tested either model of the grains against a measured film, and grains of a size between them can give a value outside both.", "The free electrons' plasma energy is 4.43 eV (3.5 along a, 3.2 along b and 6.0 along c). The plasmon is given for light polarised along c, where the crystal conducts best. That polarisation's ε₁ first rises through zero at 3.69 eV, but with an ε₂ of 7.3 that is too damped to count as a plasmon. The lowest zero that is sharp, or has little loss, is the plasmon at 20.24 eV.", "For light polarised along c, the ε₂ of the transitions between bands is already over 1 at 0.3 eV, the lowest energy that is looked at, so no onset is given. A clear window, in which it stays under 1 just above the plasmon, is looked for only where the plasmon lies under 5 eV.", "At 633 nm, by axis, ε is 9.9 + 12i along a, 3.2 + 11i along b and −14 + 11i along c. Depending on the polarisation, it reflects 39% along a, 40% along b and 74% along c, a contrast of 35 points.", "The absorption of a small sphere of it in water has no strong, clear peak between 0.5 and 5 eV, but rises to 37 μm² per μm³ by 5 eV. The sphere's plasmon needs ε₁ near −3.5 and a small ε₂.", "From 0.89 eV to 3.69 eV, ε₁ is negative for one polarisation and positive for another, and that is the widest of several such stretches. But to count as hyperbolic it has to be larger in size than ε₂ in both, and no such range is 0.05 eV wide. Within that stretch it comes nearest at 1.92 eV, where ε is 9.7 + 11i along a, 3.0 + 12i along b and −14 + 11i along c."]}, "run_times": {"this_property": ["r²SCAN single point with independent-particle optics (12 atoms, 504 k-points, 51 empty bands): 22 min on 4 vCPUs (AMD EPYC)."]}}